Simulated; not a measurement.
{"material": "amorphous TiO₂", "defect": "Au in place of Ti", "method": "These results are calculated by density functional theory, in the hybrid HSE06 unless a key names another functional. The film is modelled by 6 periodic cells, with no surface, which were chosen from 8 for a low energy and a wide gap. First the learned potential PET-MAD-S 1.6 quenched them from the melt at about 50 K/ps, with springs to keep hot anions from pairing. r²SCAN then aged each by keeping whichever of over 100 local disturbances lowered it, and r²SCAN+rVV10 relaxed it to zero stress. Plain r²SCAN then relaxed its atoms once more. Each site is a random Ti atom of a cell. The film only relaxes about the defect, and isn't melted or annealed with it, so an impurity that was there during growth may be bonded otherwise. Our plane-wave PAW DFT code relaxed each charge at fixed volume and spin, first in r²SCAN (500 eV) from distorted starts and from the neighbouring charges' structures, and then in HSE06 (450 eV) from the best of those, at Γ. Spin–orbit coupling and zero-point motion are left out. Charged cells have Kumagai and Oba's correction, and vertical levels that of Gake et al., both in our own code, with the film's dielectric constants from perturbation theory in r²SCAN, at Γ in one to three of its cells.", "known_error": "In our tests, mostly on vacancies, H and main-group guests in oxides and nitrides, a site's thermodynamic level in HSE06 moved by 0.05 eV in VASP at the same structures (root mean square), by 0.2 in a cell four times as large, and by 0.2 with 60% more starts, which moved a mean of six sites by 0.1. Most hardly moved, and a few by 1 eV or more. Those starts moved HSE06's vertical levels by 0.4 eV, and formation energies in both HSE06 and r²SCAN by 0.2, apart from two sites in Si₃N₄. Where we compared them, HSE06's gaps of such cells lay from about 1.5 eV under measured ones (SiO₂ and AlN) to about 1 over (Nb₂O₅), so whether a level near an edge is in a real film's gap isn't settled.", "check_against_measurements": "In HSE06, eleven vertical levels in amorphous oxides were 0.9 eV from measured absorption, photoemission and detrapping energies (root mean square), which misses our bar of 0.6, though an absorption also has the attraction that these leave out. The error in a change was 1.2 eV, against 2.1 for predicting none. HSE06's thermodynamic levels in two silicate glasses failed against redox potentials in melts: under 80% of pairs were in order, and changes were worse than predicting none. A melt compensates each charge and these cells don't, and the errors follow the defect's charge, by about 1 eV for each unit.", "definitions": "A level is the Fermi level at which two relaxed charges are equal in energy, whatever barrier lies between them. A vertical level keeps the atoms of its first charge, and has no attraction between electron and hole. Each method's edges are its own highest filled and lowest empty levels of the same cell with nothing added. They can be tail states, and they and the film's own traps can lie on the miscoordinated atoms that a fast quench leaves. U is the level at which a charge gains an electron less that at which it loses one. It is given only at sites where every carrier is on or beside the defect, and the spin on the Au changes in both steps with no bond between anions made or broken, so its mean needn't be the difference of the mean levels. A carrier counts as spread if under about half of it lies in a sphere of 15 atoms' volume. So small a cell can't hold a shallow, hydrogen-like state. A state with no unpaired electron is spin-restricted. Each method has its own state of each charge, which is the lowest that it found, except that one with a spread carrier has to be 0.7 eV lower to count, and one with a carrier trapped elsewhere 0.5 eV. Charges that weren't tried can be lower, as the film itself can trap further carriers. A bond is any contact within 0.45 Å of the covalent radii's sum that no third atom bridges at over 80°. Formation energies have the Fermi level at the method's own valence edge, and exchange atoms with fcc Au and ω-Ti. They leave out what the glass itself gained, where undoing the defect shows a gain. If the Au held all the change, its formal valence would be the charge plus 4. An atom's spin or share is that in its Voronoi cell.", "charges_tried": ["0", "−1", "−2", "−3"], "site": "1 of 6", "place_angstrom": [1.64, 8.59, 1.57], "bonds_of_the_Ti_that_was_there_in_r2scan": "O at 1.77, O at 1.88, O at 1.92, O at 1.95, O at 1.96 Å", "the_host_cells_atoms_by_number_of_bonds_in_r2scan": {"O": {"2": 14, "3": 55, "4": 3}, "Ti": {"4": 1, "5": 11, "6": 22, "7": 2}}, "structure_before_relaxing_made_from_the_r2scan_host": {"lattice_angstrom": [[10.664, 0.099, 0.021], [0.099, 10.546, 0.112], [0.021, 0.118, 11.075]], "positions_angstrom": {"O1": [8.8, 3.4, 10.56], "O2": [9.72, 7.33, 10.16], "O3": [4.75, 6.49, 8.78], "O4": [3.1, 1.81, 10.62], "O5": [5.94, 9.86, 2.09], "O6": [5.13, 2.06, 8.07], "O7": [6.82, 10.5, 8.27], "O8": [3.29, 4.92, 2.75], "O9": [7.16, 10.32, 5.16], "O10": [10.29, 5.09, 1.02], "O11": [1.79, 2.48, 8.04], "O12": [2.86, 7.14, 7.31], "O13": [4.77, 0.85, 5.67], "O14": [10.26, 10.37, 5.11], "O15": [7.7, 7.9, 4.35], "O16": [4.46, 7.49, 2.28], "O17": [3.17, 9.18, 0.49], "O18": [6.52, 1.99, 11.0], "O19": [8.03, 10.03, 11.21], "O20": [10.56, 7.24, 7.83], "O21": [1.97, 7.42, 9.89], "O22": [2.68, 9.36, 2.98], "O23": [3.44, 0.05, 8.22], "O24": [3.84, 6.53, 4.94], "O25": [1.55, 10.35, 9.68], "O26": [4.18, 1.03, 3.21], "O27": [5.15, 9.0, 4.48], "O28": [8.65, 10.0, 3.05], "O29": [1.54, 6.83, 1.8], "O30": [9.84, 3.79, 7.91], "O31": [1.67, 1.27, 3.7], "O32": [7.6, 3.96, 4.65], "O33": [9.68, 2.14, 3.57], "O34": [9.09, 7.87, 1.73], "O35": [2.23, 4.7, 11.14], "O36": [9.08, 6.11, 3.54], "O37": [8.79, 5.57, 6.03], "O38": [9.51, 9.46, 8.94], "O39": [1.17, 9.17, 7.6], "O40": [0.3, 9.16, 2.86], "O41": [4.83, 3.27, 4.34], "O42": [8.1, 3.45, 1.87], "O43": [4.47, 4.78, 6.66], "O44": [0.3, 9.07, 0.34], "O45": [8.47, 1.62, 6.17], "O46": [6.2, 7.94, 11.08], "O47": [2.41, 3.32, 5.16], "O48": [3.74, 4.14, 9.2], "O49": [6.92, 1.63, 3.42], "O50": [5.19, 10.28, 10.47], "O51": [0.47, 2.68, 10.43], "O52": [5.61, 3.86, 1.54], "O53": [7.49, 5.64, 0.33], "O54": [6.21, 4.44, 9.73], "O55": [10.56, 7.53, 4.98], "O56": [2.18, 8.62, 5.2], "O57": [6.32, 6.72, 5.97], "O58": [9.71, 1.13, 1.04], "O59": [5.24, 8.75, 7.02], "O60": [1.5, 4.92, 8.7], "O61": [6.12, 5.5, 3.34], "O62": [4.41, 6.05, 11.19], "O63": [0.78, 4.79, 3.56], "O64": [0.85, 3.05, 1.94], "O65": [8.29, 8.88, 6.92], "O66": [8.31, 1.38, 9.09], "O67": [10.45, 3.67, 5.52], "O68": [1.2, 5.61, 6.14], "O69": [10.38, 1.09, 7.86], "O70": [7.39, 6.85, 8.74], "O71": [2.15, 0.57, 5.9], "O72": [7.06, 3.81, 7.34], "Ti73": [9.82, 2.92, 1.1], "Ti74": [3.1, 5.91, 9.79], "Ti75": [6.64, 3.42, 3.13], "Ti76": [5.33, 3.8, 8.12], "Ti77": [3.32, 10.65, 10.24], "Ti78": [4.73, 5.55, 1.94], "Ti79": [8.93, 7.76, 8.34], "Ti80": [7.44, 5.97, 4.61], "Ti81": [0.98, 4.05, 7.27], "Ti82": [3.41, 1.68, 4.71], "Ti83": [3.72, 8.1, 3.95], "Ti84": [9.38, 8.11, 3.58], "Ti85": [5.81, 10.7, 3.7], "Ti86": [0.62, 2.85, 3.87], "Ti87": [0.65, 8.61, 9.5], "Ti88": [4.6, 6.89, 6.95], "Ti89": [1.29, 10.05, 4.34], "Ti90": [9.83, 2.5, 9.2], "Ti91": [6.24, 6.41, 10.04], "Ti92": [1.54, 0.41, 7.6], "Ti93": [1.39, 4.95, 1.73], "Ti94": [1.28, 7.54, 6.52], "Ti95": [9.12, 6.42, 0.58], "Ti96": [3.77, 4.58, 4.9], "Ti97": [5.05, 0.29, 7.38], "Ti98": [10.35, 5.62, 4.93], "Ti99": [9.4, 9.91, 1.3], "Ti100": [5.06, 8.83, 0.93], "Ti101": [8.68, 0.77, 4.37], "Ti102": [2.23, 3.2, 9.84], "Ti103": [8.46, 3.6, 6.33], "Ti104": [6.75, 8.65, 5.86], "Ti105": [7.0, 3.58, 0.18], "Ti106": [6.84, 0.49, 10.09], "Ti107": [8.76, 10.77, 7.73], "Au108": [1.64, 8.59, 1.57]}}, "gap_in_hse06_ev": 4.27, "gap_in_r2scan_ev": 3.01, "levels": [{"charges": "0/−1", "above_valence_edge_in_hse06_ev": 1.12, "below_conduction_edge_in_hse06_ev": 3.14, "above_valence_edge_in_r2scan_ev": 0.55, "notes_on_hse06": ["Here the spin changes on the atoms beside the Au, and hardly on the Au itself."]}, {"charges": "−1/−2", "above_valence_edge_in_hse06_ev": 3.29, "below_conduction_edge_in_hse06_ev": 0.98, "above_valence_edge_in_r2scan_ev": 2.45}, {"charges": "−2/−3", "above_valence_edge_in_hse06_ev": 2.47, "below_conduction_edge_in_hse06_ev": 1.8, "above_valence_edge_in_r2scan_ev": 1.66}, {"charges": "−1/−3", "above_valence_edge_in_hse06_ev": 2.88, "below_conduction_edge_in_hse06_ev": 1.39, "above_valence_edge_in_r2scan_ev": 2.06}], "vertical_levels": [{"from_charge": "0", "to_charge": "−1", "above_valence_edge_in_hse06_ev": 2.29, "below_conduction_edge_in_hse06_ev": 1.98}, {"from_charge": "−1", "to_charge": "0", "above_valence_edge_in_hse06_ev": 0.07, "below_conduction_edge_in_hse06_ev": 4.2}, {"from_charge": "−1", "to_charge": "−2", "above_valence_edge_in_hse06_ev": 4.27, "below_conduction_edge_in_hse06_ev": 0.0}, {"from_charge": "−2", "to_charge": "−1", "above_valence_edge_in_hse06_ev": 2.08, "below_conduction_edge_in_hse06_ev": 2.19}, {"from_charge": "−2", "to_charge": "−3", "above_valence_edge_in_hse06_ev": 4.3, "below_conduction_edge_in_hse06_ev": -0.03, "notes_on_hse06": ["Here it lies within the conduction band."]}, {"from_charge": "−3", "to_charge": "−2", "above_valence_edge_in_hse06_ev": 1.45, "below_conduction_edge_in_hse06_ev": 2.82}], "u_by_charge_in_hse06_ev": {"−2": -0.81}, "states_in_hse06": [{"charge": "0", "unpaired_electrons": 1, "carriers": "on or beside the defect", "lowest_of_the_charges_tried_at_fermi_levels": "below 1.12 eV", "formation_energy_in_r2scan_ev": 11.17, "bonds_of_the_added_Au": "O at 1.90, O at 1.93, O at 1.96, O at 1.96 Å", "atoms_with_most_spin": [{"atom": "O44", "spin": 0.76, "from_the_added_atom_angstrom": 2.0, "bonds": "Au at 1.96, Ti at 2.12, Ti at 2.21 Å"}, {"atom": "O25", "spin": 0.1, "from_the_added_atom_angstrom": 3.1, "bonds": "Ti at 1.92, Ti at 2.00, Ti at 2.06 Å"}], "other_minima": [{"uncorrected_energy_over_this_in_hse06_ev": 0.39, "unpaired_electrons": 1}], "unpaired_electrons_tried_in_either_method": [1, 3], "starts": {"HSE06": 5, "r²SCAN": 16}, "largest_force_ev_per_angstrom": 0.019, "relaxed_positions_of_atoms_that_moved_over_0.15_angstrom": {"O1": [8.77, 3.28, 10.47], "O2": [9.93, 7.26, 10.13], "O3": [4.83, 6.64, 8.96], "O5": [5.84, 9.96, 2.19], "O8": [3.12, 4.94, 2.37], "O10": [10.19, 4.75, 0.83], "O11": [1.73, 2.32, 8.09], "O12": [3.03, 7.12, 7.08], "O18": [6.45, 2.11, 10.88], "O19": [7.87, 10.12, 11.26], "O21": [2.11, 7.33, 9.78], "O22": [2.8, 9.55, 3.08], "O24": [3.72, 6.37, 4.58], "O25": [1.56, 10.2, 9.7], "O26": [4.13, 1.2, 3.31], "O29": [0.71, 6.59, 1.49], "O30": [9.85, 3.66, 7.82], "O31": [1.64, 1.39, 3.87], "O35": [2.15, 4.72, 11.01], "O39": [1.28, 9.06, 7.59], "O40": [0.28, 9.29, 2.96], "O41": [4.53, 3.43, 4.48], "O43": [4.61, 4.9, 6.85], "O46": [6.25, 7.97, 11.23], "O47": [2.38, 3.31, 5.67], "O53": [7.75, 5.68, 0.29], "O60": [1.53, 4.74, 8.5], "O62": [4.52, 6.02, 11.3], "Ti73": [9.88, 2.82, 0.95], "Ti74": [3.26, 5.84, 9.99], "Ti75": [6.77, 3.46, 3.04], "Ti81": [1.03, 3.85, 7.11], "Ti82": [3.38, 1.81, 4.82], "Ti85": [5.7, 10.8, 3.79], "Ti86": [0.47, 2.8, 3.76], "Ti87": [0.76, 8.4, 9.39], "Ti88": [4.77, 7.0, 7.21], "Ti89": [1.26, 10.13, 4.5], "Ti91": [6.44, 6.48, 10.21], "Ti93": [1.26, 4.95, 1.66], "Ti95": [9.53, 6.44, 0.63], "Ti96": [3.63, 4.68, 5.31], "Ti99": [9.18, 9.92, 1.36], "Au108": [1.65, 9.18, 1.61]}}, {"charge": "−1", "unpaired_electrons": 0, "carriers": "on or beside the defect", "lowest_of_the_charges_tried_at_fermi_levels": "above 1.12 eV and below 2.88 eV", "formation_energy_in_r2scan_ev": 11.72, "correction_included_in_hse06_ev": -0.07, "bonds_of_the_added_Au": "O at 1.92, O at 1.93, O at 1.97, O at 1.99 Å", "unpaired_electrons_tried_in_either_method": [0, 2], "starts": {"HSE06": 4, "r²SCAN": 19}, "largest_force_ev_per_angstrom": 0.014, "relaxed_positions_of_atoms_that_moved_over_0.15_angstrom": {"O1": [8.8, 3.28, 10.42], "O2": [9.93, 7.23, 10.06], "O3": [4.82, 6.68, 8.96], "O5": [5.84, 9.96, 2.18], "O8": [3.1, 4.97, 2.34], "O10": [10.18, 4.76, 0.83], "O11": [1.62, 2.31, 8.16], "O12": [3.01, 7.13, 7.14], "O18": [6.52, 2.09, 10.86], "O20": [10.49, 7.07, 7.54], "O22": [2.81, 9.57, 3.12], "O24": [3.7, 6.4, 4.6], "O26": [4.12, 1.23, 3.3], "O29": [0.67, 6.6, 1.53], "O30": [9.82, 3.62, 7.82], "O31": [1.63, 1.41, 3.89], "O33": [9.54, 2.07, 3.59], "O35": [2.12, 4.76, 11.0], "O39": [1.25, 9.01, 7.68], "O40": [0.29, 9.26, 2.98], "O41": [4.33, 3.5, 4.49], "O43": [4.56, 4.94, 6.84], "O47": [2.33, 3.24, 5.79], "O53": [7.76, 5.68, 0.25], "O59": [5.33, 8.86, 7.09], "O60": [1.49, 4.75, 8.49], "O66": [8.47, 1.23, 9.12], "O68": [1.38, 5.53, 5.98], "O69": [10.4, 0.93, 7.75], "Ti73": [9.89, 2.83, 0.91], "Ti74": [3.22, 5.92, 9.98], "Ti75": [6.79, 3.47, 2.99], "Ti81": [0.99, 3.83, 7.11], "Ti82": [3.37, 1.85, 4.83], "Ti85": [5.68, 10.82, 3.79], "Ti86": [0.44, 2.79, 3.77], "Ti87": [0.75, 8.59, 9.62], "Ti88": [4.76, 7.03, 7.21], "Ti89": [1.28, 10.12, 4.52], "Ti90": [9.95, 2.36, 9.1], "Ti91": [6.45, 6.49, 10.19], "Ti92": [1.56, 0.26, 7.64], "Ti93": [1.25, 4.95, 1.67], "Ti95": [9.56, 6.46, 0.61], "Ti96": [3.45, 4.75, 5.39], "Ti105": [7.13, 3.65, 0.1], "Au108": [1.66, 9.23, 1.62]}}, {"charge": "−2", "unpaired_electrons": 1, "carriers": "on or beside the defect", "formation_energy_in_r2scan_ev": 14.18, "correction_included_in_hse06_ev": -0.07, "bonds_of_the_added_Au": "O at 2.05, O at 2.06, O at 2.06, O at 2.09 Å", "atoms_with_most_spin": [{"atom": "Au108", "spin": 0.5}, {"atom": "O40", "spin": 0.11, "from_the_added_atom_angstrom": 2.1, "bonds": "Ti at 1.94, Ti at 1.95, Au at 2.06, Ti at 2.68 Å"}, {"atom": "O22", "spin": 0.11, "from_the_added_atom_angstrom": 2.1, "bonds": "Ti at 1.86, Ti at 2.01, Au at 2.06 Å"}], "other_minima": [{"uncorrected_energy_over_this_in_hse06_ev": 0.11, "unpaired_electrons": 1}], "unpaired_electrons_tried_in_either_method": [1], "starts": {"HSE06": 2, "r²SCAN": 16}, "largest_force_ev_per_angstrom": 0.021, "relaxed_positions_of_atoms_that_moved_over_0.15_angstrom": {"O1": [8.8, 3.27, 10.42], "O2": [9.88, 7.19, 10.06], "O3": [4.81, 6.67, 8.96], "O5": [5.83, 10.0, 2.17], "O8": [3.09, 5.02, 2.33], "O10": [10.16, 4.75, 0.85], "O11": [1.56, 2.29, 8.21], "O12": [3.0, 7.1, 7.18], "O17": [3.33, 9.27, 0.44], "O18": [6.5, 2.11, 10.85], "O19": [7.88, 10.05, 11.18], "O20": [10.48, 7.03, 7.58], "O22": [2.8, 9.6, 3.22], "O24": [3.69, 6.41, 4.64], "O26": [4.11, 1.25, 3.31], "O29": [0.66, 6.6, 1.51], "O30": [9.81, 3.61, 7.83], "O31": [1.61, 1.42, 3.93], "O33": [9.52, 2.07, 3.57], "O35": [2.12, 4.74, 11.01], "O38": [9.57, 9.33, 8.87], "O39": [1.22, 8.99, 7.69], "O40": [0.29, 9.08, 3.14], "O41": [4.26, 3.52, 4.47], "O43": [4.56, 4.94, 6.84], "O44": [0.03, 9.08, 0.22], "O47": [2.35, 3.21, 5.89], "O49": [6.78, 1.7, 3.43], "O53": [7.74, 5.66, 0.25], "O60": [1.5, 4.75, 8.52], "O64": [0.78, 2.91, 1.92], "O66": [8.48, 1.23, 9.09], "O68": [1.39, 5.5, 5.99], "O69": [10.39, 0.9, 7.74], "O71": [2.17, 0.42, 5.96], "Ti73": [9.88, 2.81, 0.92], "Ti74": [3.18, 5.92, 9.96], "Ti75": [6.78, 3.48, 2.98], "Ti81": [0.99, 3.83, 7.13], "Ti82": [3.35, 1.86, 4.84], "Ti85": [5.67, 10.84, 3.78], "Ti86": [0.42, 2.78, 3.76], "Ti88": [4.74, 7.02, 7.21], "Ti89": [1.31, 10.05, 4.49], "Ti90": [9.98, 2.33, 9.08], "Ti91": [6.42, 6.47, 10.17], "Ti92": [1.55, 0.23, 7.64], "Ti93": [1.23, 4.95, 1.68], "Ti95": [9.53, 6.44, 0.62], "Ti96": [3.41, 4.77, 5.41], "Ti99": [9.22, 9.85, 1.24], "Ti105": [7.15, 3.66, 0.09], "Au108": [1.63, 9.17, 1.57]}}, {"charge": "−3", "unpaired_electrons": 0, "carriers": "on or beside the defect", "lowest_of_the_charges_tried_at_fermi_levels": "above 2.88 eV", "formation_energy_in_r2scan_ev": 15.84, "correction_included_in_hse06_ev": -0.06, "bonds_of_the_added_Au": "O at 1.99, O at 2.05 Å", "other_minima": [{"uncorrected_energy_over_this_in_hse06_ev": 0.74, "unpaired_electrons": 0}, {"uncorrected_energy_over_this_in_hse06_ev": 0.77, "unpaired_electrons": 0}], "unpaired_electrons_tried_in_either_method": [0, 2], "starts": {"HSE06": 3, "r²SCAN": 17}, "largest_force_ev_per_angstrom": 0.033, "relaxed_positions_of_atoms_that_moved_over_0.15_angstrom": {"O6": [5.34, 2.0, 8.42], "O8": [3.09, 5.13, 2.4], "O9": [7.0, 10.36, 5.32], "O10": [10.14, 4.83, 0.86], "O12": [2.82, 6.94, 7.45], "O13": [4.65, 1.19, 5.98], "O14": [9.63, 10.28, 5.79], "O16": [4.63, 7.52, 2.28], "O17": [3.33, 9.29, 0.51], "O19": [7.9, 10.13, 11.09], "O20": [10.46, 7.02, 7.6], "O22": [2.95, 9.56, 3.14], "O26": [4.37, 1.07, 3.4], "O28": [8.56, 10.02, 3.21], "O29": [0.56, 6.62, 1.71], "O31": [1.85, 1.42, 3.7], "O33": [9.83, 1.93, 3.83], "O34": [8.97, 8.02, 1.81], "O35": [2.05, 4.77, 10.97], "O38": [9.57, 9.35, 8.84], "O40": [0.24, 9.33, 3.38], "O41": [4.28, 3.49, 4.37], "O43": [4.35, 4.72, 6.78], "O44": [-0.12, 9.32, 0.26], "O45": [8.3, 1.8, 6.23], "O46": [6.21, 8.04, 10.93], "O47": [2.15, 3.21, 5.52], "O53": [7.62, 5.7, 0.35], "O56": [2.21, 8.46, 5.18], "O58": [9.51, 1.18, 1.2], "O60": [1.5, 4.89, 8.49], "O62": [4.66, 6.0, 11.25], "O65": [8.14, 8.66, 7.04], "O68": [1.4, 5.53, 5.96], "O70": [7.47, 6.68, 8.79], "O71": [2.08, 0.44, 5.86], "O72": [6.95, 3.96, 7.34], "Ti73": [9.93, 2.89, 0.89], "Ti74": [2.83, 6.04, 9.22], "Ti75": [6.81, 3.47, 3.03], "Ti76": [5.34, 3.76, 8.28], "Ti79": [8.98, 7.59, 8.39], "Ti81": [0.97, 3.86, 7.04], "Ti82": [3.44, 1.85, 4.76], "Ti84": [9.4, 8.25, 3.62], "Ti87": [0.52, 8.82, 9.79], "Ti89": [1.64, 10.01, 4.23], "Ti90": [9.85, 2.41, 9.07], "Ti95": [9.34, 6.47, 0.74], "Ti96": [3.37, 4.75, 5.29], "Ti99": [9.13, 9.99, 1.29], "Ti101": [8.6, 0.79, 4.57], "Ti106": [6.83, 0.64, 9.93], "Ti107": [8.82, 10.61, 7.51], "Au108": [1.95, 7.96, 1.24]}}]}